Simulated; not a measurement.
{"title": "SiHCl₃(g) → SiHCl₂* + Cl*, at two top atoms that face each other across a trough (bare Si and bare Si) on otherwise H-covered Si(110)", "sort": "dissociative adsorption", "process": "epitaxy on Si from the vapour, or its doping, pretreatment or contamination", "equation": "SiHCl₃(g) → SiHCl₂* + Cl*", "surface": "H-covered Si(110): unreconstructed. Each dangling bond bears H, except at the reacting site. The site is two top atoms that face each other across a trough (Si and Si), which are bare. What it costs to uncover a site isn't counted. In the equation, * marks a group on the surface.", "molecules": ["trichlorosilane"], "series": [{"series": "dissociative adsorption, as the site changes (reaction: SiHCl₃(g) → SiHCl₂* + Cl*; crystal: Si; face: (110); cover of the other sites: H)", "what_changes": "the site", "here": "at two top atoms that face each other across a trough (bare Si and bare Si)"}, {"series": "dissociative adsorption, as the reaction changes (crystal: Si; face: (110); cover of the other sites: H; at two top atoms that face each other across a trough (bare Si and bare Si))", "what_changes": "the reaction", "here": "SiHCl₃(g) → SiHCl₂* + Cl*"}], "method": {"slab": "The slab has 5 atomic layers, and was built at the bulk's r²SCAN+rVV10 lattice constants. Its lowest layer is held, as is the underside's ending of H. The top's reconstruction and cover were chosen, and weren't tested against others. For this record DFT relaxed all but the 24 held atoms of the slab's 82 (Si₆₀H₂₂), in a periodic cell of 11.53 by 10.87 Å at 90° (1.25 nm²) that is 27.5 Å high.", "dft": "Plane-wave PAW DFT in our DFT code, with a cutoff of 510 eV (around which the plane waves fade out), a 2×2 mesh of k-points shifted from Γ by 0.5 and 0.5 of a step, Gaussian smearing of 0.02 eV and a dipole correction. Each gas is one molecule in a box, at the same cutoff. Structures were converged on r²SCAN+rVV10's own forces, to 0.03 eV/Å unless a doubt says otherwise, by our optimiser, in which a learned potential only chooses the next point. Each energy is then a single point with a search for lower electronic states, magnetic ones included. The values in HSE06-D3(BJ), rev-vdW-DF2 and RPBE are such single points on r²SCAN+rVV10's structures, and not those methods' own minima or saddles. RPBE has no dispersion term, so can put a state that dispersion binds, as it does a large adsorbed molecule, far too high.", "search": "Paths were searched with the potential PET-MAD (PET-MAD-S 1.6, learned from r²SCAN without spin), with D3(BJ) added. From 2 choices of reacting atoms it relaxed 100 poses with the bonds half made, tried to climb from 6 of them to saddles, and drove the bonds from 10 other starts, and found 11 paths, repeats included. 2 of the lowest paths were then tried in DFT. The record gives one that runs downhill from the gas if there is one, and otherwise the lowest, preferring those without side reactions. Each saddle has a negative curvature in DFT, and was followed down on both sides. A lower path, or another reaction altogether, may exist. Any barrier between the gas and the path's start wasn't searched for in DFT.", "zero_point_terms": "They are harmonic, from the vibrations of 17 atoms at and around the reacting bonds, with all the others held. Each is for r²SCAN+rVV10's own states, and needn't suit a method whose value is between others."}, "known_errors": ["This sort of step missed our check against measurements. Against 3 measured activation energies of hydrides' and HCl's sticking on Si(001) and Ge(001), with zero-point terms added and the lowest of our mechanisms for each, r²SCAN+rVV10 was off by 0.33 eV on average (98% of their mean size), and too low in each. On the same structures the error was 0.26 eV (77%) in HSE06-D3(BJ), 0.21 eV (62%) in rev-vdW-DF2, 0.19 eV (57%) in RPBE. An apparent activation energy of sticking is only a rough measure of the saddle's energy from the gas.", "In 94 random steps of this kind, a second search with two to four times the tries found a path more than 0.1 eV lower, or one with no barrier, in 6, where barriers averaged 1.0 eV. Six slower ones hadn't ended, and neither search can find a mechanism that wasn't among its routes.", "On our structures, mostly of non-metals, VASP's single points repeated 133 of r²SCAN+rVV10's barriers to 0.008 eV on average (1% of their mean size), and 159 reaction energies to 0.012 eV (1%). A finer k-mesh moved such values by under 0.01 eV on average (under 1%), and by 0.17 eV at most.", "Energies are electronic ones, extrapolated to no smearing, with no zero-point, thermal or entropy terms and no spin–orbit coupling. They hold for this slab and coverage, and the slab's size wasn't varied for this case."], "reacting_bonds": {"site_and_mechanism": "SiHCl₂ goes to a surface Si atom and Cl to the other", "bonds_to_form": ["Si83–Si5", "Cl84–Si8"], "bonds_to_break": ["Si83–Cl84"]}, "outcome": "One saddle was found on the path.", "values": [{"quantity": "barrier", "definition": "The energy of the saddle less that of the path's start.", "eV": {"r²SCAN+rVV10": 0.37, "HSE06-D3(BJ)": 0.28, "rev-vdW-DF2": 0.13, "RPBE": 0.47}, "agreement": "The slab's 3 methods with dispersion span 0.24 eV, or 65% of r²SCAN+rVV10's value.", "zero_point_term_to_add_eV": {"r²SCAN+rVV10": -0.01}}, {"quantity": "saddle's energy from the gas", "definition": "The energy of the saddle less that of the reactants apart. It's negative where the saddle lies below the gas's level.", "eV": {"r²SCAN+rVV10": 0.07, "HSE06-D3(BJ)": -0.17, "rev-vdW-DF2": -0.17, "RPBE": 0.63}, "agreement": "The slab's 3 methods with dispersion disagree on the sign, and span 0.24 eV. RPBE, without dispersion, has the same sign as r²SCAN+rVV10.", "zero_point_term_to_add_eV": {"r²SCAN+rVV10": -0.01}}, {"quantity": "reverse barrier", "definition": "The energy of the saddle less that of the path's end.", "eV": {"r²SCAN+rVV10": 2.25, "HSE06-D3(BJ)": 2.26, "rev-vdW-DF2": 2.06, "RPBE": 1.94}, "agreement": "The slab's 3 methods with dispersion span 0.20 eV, or 9% of r²SCAN+rVV10's value.", "zero_point_term_to_add_eV": {"r²SCAN+rVV10": -0.04}}, {"quantity": "largest rise", "definition": "Each method's own largest rise from one state to a later one, between the reactants and the products, among the states that it calculated. In r²SCAN+rVV10 it's from the path's start to the saddle.", "eV": {"r²SCAN+rVV10": 0.37, "HSE06-D3(BJ)": 0.28, "rev-vdW-DF2": 0.13, "RPBE": 0.63}, "agreement": "The slab's 3 methods with dispersion span 0.24 eV, or 65% of r²SCAN+rVV10's value.", "zero_point_term_to_add_eV": {"r²SCAN+rVV10": -0.01}}, {"quantity": "adsorption energy", "definition": "The energy of the path's start less that of the reactants apart. It's negative where the gas binds, before it reacts. Only places near the reacting sites were searched.", "eV": {"r²SCAN+rVV10": -0.3, "HSE06-D3(BJ)": -0.45, "rev-vdW-DF2": -0.31, "RPBE": 0.16}, "agreement": "The slab's 3 methods with dispersion agree on the sign, and span 0.15 eV, or 50% of r²SCAN+rVV10's value. RPBE, without dispersion, has the opposite sign to r²SCAN+rVV10.", "zero_point_term_to_add_eV": {"r²SCAN+rVV10": 0.0}}, {"quantity": "reaction energy", "definition": "The energy of the path's end less that of the reactants apart. It's negative where the step releases energy. The product is the minimum in which this path ends, and may not be the lowest.", "eV": {"r²SCAN+rVV10": -2.18, "HSE06-D3(BJ)": -2.43, "rev-vdW-DF2": -2.23, "RPBE": -1.32}, "agreement": "The slab's 3 methods with dispersion agree on the sign, and span 0.25 eV, or 11% of r²SCAN+rVV10's value. RPBE, without dispersion, has the same sign as r²SCAN+rVV10.", "zero_point_term_to_add_eV": {"r²SCAN+rVV10": 0.03}}, {"quantity": "reaction energy to the lowest product found", "definition": "The same equation's energy, to the lowest product of a separate search over sites and conformers, which a learned potential proposed and DFT relaxed. No path to that product was calculated. This case's series take this value. Its route or site, before it relaxed: SiHCl₂ goes to a surface Si atom and Cl to the other. In it Si5 is bonded to Cl84, Si3, Si2 and Si17; Si8 is bonded to Si10, Si11, Si83 and Si20; Si83 is bonded to H87, Cl85, Cl86 and Si8; Cl84 is bonded to Si5.", "eV": {"r²SCAN+rVV10": -2.31, "HSE06-D3(BJ)": -2.56, "rev-vdW-DF2": -2.36, "RPBE": -1.41}, "agreement": "The slab's 3 methods with dispersion agree on the sign, and span 0.25 eV, or 11% of r²SCAN+rVV10's value. RPBE, without dispersion, has the same sign as r²SCAN+rVV10."}], "rate_constants": {"about": "log₁₀ of rates in s⁻¹ over one saddle at one site, by harmonic transition-state theory. Each takes its method's energies, and r²SCAN+rVV10's quantum vibrations of the atoms that the zero-point terms cover, with those under 50 cm⁻¹ raised to that. The spread is that of the methods with dispersion. It isn't the whole error, since tunnelling, other paths, anharmonic motion and the other atoms' entropy are left out. None is given where a barrier is too low for the theory, or from a molecule that the method binds by under 3kT. They haven't been checked against measurements, and aren't rates of growth or etching.", "tables": [{"of": "From the gas over the saddle. It's for a free site and an ideal gas at 1 Torr, and holds while adsorbed molecules mostly desorb again. None is given where they would mostly fill the site.", "rates": [{"celsius": 400, "log10_per_second": {"r²SCAN+rVV10": 0.2, "HSE06-D3(BJ)": 2.0, "rev-vdW-DF2": 2.0, "RPBE": -4.0}, "spread_in_decades": 1.8}, {"celsius": 600, "log10_per_second": {"r²SCAN+rVV10": 0.6, "HSE06-D3(BJ)": 1.9, "rev-vdW-DF2": 1.9, "RPBE": -2.7}, "spread_in_decades": 1.3}, {"celsius": 800, "log10_per_second": {"r²SCAN+rVV10": 0.8, "HSE06-D3(BJ)": 1.9, "rev-vdW-DF2": 1.9, "RPBE": -1.8}, "spread_in_decades": 1.1}, {"celsius": 1000, "log10_per_second": {"r²SCAN+rVV10": 1.0, "HSE06-D3(BJ)": 1.9, "rev-vdW-DF2": 1.9, "RPBE": -1.2}, "spread_in_decades": 0.9}]}, {"of": "From the path's start over the saddle. The molecule can desorb instead, so this doesn't rank gases by how readily they react.", "rates": [{"celsius": 400, "log10_per_second": {"r²SCAN+rVV10": 9.2, "HSE06-D3(BJ)": 9.9, "rev-vdW-DF2": 11.0, "RPBE": null}, "spread_in_decades": 1.8}, {"celsius": 600, "log10_per_second": {"r²SCAN+rVV10": 9.9, "HSE06-D3(BJ)": 10.4, "rev-vdW-DF2": 11.2, "RPBE": null}, "spread_in_decades": 1.3}, {"celsius": 800, "log10_per_second": {"r²SCAN+rVV10": 10.3, "HSE06-D3(BJ)": 10.7, "rev-vdW-DF2": 11.3, "RPBE": null}, "spread_in_decades": 1.0}, {"celsius": 1000, "log10_per_second": {"r²SCAN+rVV10": null, "HSE06-D3(BJ)": 10.9, "rev-vdW-DF2": null, "RPBE": null}}]}, {"of": "Backwards from the path's end over the saddle.", "rates": [{"celsius": 400, "log10_per_second": {"r²SCAN+rVV10": -3.7, "HSE06-D3(BJ)": -3.8, "rev-vdW-DF2": -2.3, "RPBE": -1.4}, "spread_in_decades": 1.5}, {"celsius": 600, "log10_per_second": {"r²SCAN+rVV10": 0.1, "HSE06-D3(BJ)": 0.1, "rev-vdW-DF2": 1.2, "RPBE": 1.9}, "spread_in_decades": 1.1}, {"celsius": 800, "log10_per_second": {"r²SCAN+rVV10": 2.5, "HSE06-D3(BJ)": 2.5, "rev-vdW-DF2": 3.5, "RPBE": 4.0}, "spread_in_decades": 1.0}, {"celsius": 1000, "log10_per_second": {"r²SCAN+rVV10": 4.2, "HSE06-D3(BJ)": 4.2, "rev-vdW-DF2": 5.0, "RPBE": 5.4}, "spread_in_decades": 0.8}]}]}, "notes": ["Where two minima follow each other on the path, the saddle between them wasn't located. They can differ in conformation or in bonding."], "states": {"about": "All of these are r²SCAN+rVV10's, unless a key names another method. An atom's number is its place in the cell, and a bonded neighbour is any atom within about 1.3 times the sum of the covalent radii, which at a saddle can be a mere contact. Energies count from the surface before the step, with any arriving gas far away. An imaginary wavenumber is from DFT's curvature along a direction that the optimiser's model gave, so its size is a lower limit. Stiff vibrations are the harmonic ones above 1300 cm⁻¹, of the atoms around the reacting bonds alone. Bader's charges are left out where their basins were doubtful, and on a slab with covalent bonds between like atoms, where their signs can mislead. Löwdin's are on another scale, and are too positive by the electrons that their orbitals miss, as their mean shows. Atoms' moments are Hirshfeld's. A slab's gap and edges are those of the whole thin slab at its k-points, surface states and underside included, so they aren't the material's own. Those points omit Γ, so they can overstate even the slab's gap, and serve only to compare states. Where a molecule has no bound empty level, its LUMO is a state of its box. The dipole is the whole cell's, and is positive where its positive end is on top.", "in_order": [{"state": "the surface before the step", "is": "a minimum", "stiff_vibrations_per_cm": [2148, 2149, 2152, 2157], "bonded_neighbours_Å": {"Si5": "Si2 2.33, Si17 2.33, Si3 2.33", "Si8": "Si11 2.33, Si20 2.33, Si10 2.33"}, "loewdin_charges_e": {"Si5": 0.02, "Si8": 0.02, "mean of all atoms": 0.04}, "moments_muB": {"cell": 0.0, "Si8": -0.57, "Si5": 0.57}, "gap_eV": {"r²SCAN+rVV10": 1.21, "HSE06-D3(BJ)": 1.55}, "band_edges_from_the_vacuum_eV": {"r²SCAN+rVV10": {"highest_filled": -5.09, "lowest_empty": -3.88}, "HSE06-D3(BJ)": {"highest_filled": -5.27, "lowest_empty": -3.73}}, "dipole_e_Å": -0.02}, {"state": "the arriving gas", "is": "a molecule of SiHCl₃", "lengths_Å": {"Si83–Cl84": 2.03}, "stiff_vibrations_per_cm": [2303], "bonded_neighbours_Å": {"Si83": "H87 1.47, Cl86 2.03, Cl84 2.03, Cl85 2.03", "Cl84": "Si83 2.03"}, "loewdin_charges_e": {"Si83": 1.09, "Cl84": -0.22, "mean of all atoms": 0.07}, "homo_lumo_gap_eV": {"r²SCAN+rVV10": 7.45, "HSE06-D3(BJ)": 8.21}}, {"state": "the path's start", "is": "a minimum", "energy_eV": -0.3, "lengths_Å": {"Si83–Si5": 4.53, "Cl84–Si8": 3.84, "Si83–Cl84": 2.03}, "stiff_vibrations_per_cm": [2146, 2148, 2151, 2156, 2287], "bonded_neighbours_Å": {"Si5": "Si17 2.33, Si2 2.33, Si3 2.33", "Si8": "Si20 2.32, Si11 2.33, Si10 2.33", "Si83": "H87 1.47, Cl85 2.03, Cl86 2.03, Cl84 2.03", "Cl84": "Si83 2.03"}, "loewdin_charges_e": {"Si5": 0.01, "Si8": 0.01, "Si83": 1.07, "Cl84": -0.21, "mean of all atoms": 0.04}, "moments_muB": {"cell": 0.0, "Si5": 0.55, "Si8": -0.54}, "gap_eV": {"r²SCAN+rVV10": 1.15, "HSE06-D3(BJ)": 1.49}, "dipole_e_Å": -0.1}, {"state": "intermediate 1", "is": "a minimum", "energy_eV": 0.05, "lengths_Å": {"Si83–Si5": 3.77, "Cl84–Si8": 2.71, "Si83–Cl84": 2.09}}, {"state": "the saddle", "is": "a saddle", "energy_eV": 0.07, "lengths_Å": {"Si83–Si5": 3.36, "Cl84–Si8": 2.47, "Si83–Cl84": 2.15}, "angles_deg": {"Cl84–Si83–Si5": 84, "Si83–Cl84–Si8": 128}, "imaginary_wavenumber_per_cm": 53, "stiff_vibrations_per_cm": [2118, 2122, 2160, 2163, 2358], "bonded_neighbours_Å": {"Si5": "Si17 2.35, Si2 2.36, Si3 2.36", "Si8": "Si11 2.33, Si20 2.33, Si10 2.34, Cl84 2.47", "Si83": "H87 1.45, Cl86 2.02, Cl85 2.05, Cl84 2.15", "Cl84": "Si83 2.15, Si8 2.47"}, "loewdin_charges_e": {"Si5": -0.27, "Si8": 0.28, "Si83": 1.02, "Cl84": -0.1, "mean of all atoms": 0.04}, "gap_eV": {"r²SCAN+rVV10": 1.0, "HSE06-D3(BJ)": 1.41}, "dipole_e_Å": 0.03}, {"state": "the path's end", "is": "a minimum", "energy_eV": -2.18, "lengths_Å": {"Si83–Si5": 2.37, "Cl84–Si8": 2.09, "Si83–Cl84": 3.55}, "stiff_vibrations_per_cm": [2151, 2154, 2157, 2162, 2215], "bonded_neighbours_Å": {"Si5": "Si2 2.35, Si3 2.35, Si83 2.37, Si17 2.39", "Si8": "Cl84 2.09, Si10 2.34, Si11 2.34, Si20 2.35", "Si83": "H87 1.48, Cl85 2.05, Cl86 2.06, Si5 2.37", "Cl84": "Si8 2.09"}, "loewdin_charges_e": {"Si5": -0.03, "Si8": 0.36, "Si83": 0.79, "Cl84": -0.23, "mean of all atoms": 0.04}, "gap_eV": {"r²SCAN+rVV10": 2.05, "HSE06-D3(BJ)": 2.49}, "dipole_e_Å": -0.31}]}, "structures": {"about": "Positions in Å of the reacting groups and the atoms that hold them, with the vacuum along +z. The slab is periodic in its plane, so two bonded atoms may be printed a cell apart. The minima and saddles are r²SCAN+rVV10's.", "the path's start": "Si2 3.84 1.38 14.90; Si3 7.68 1.38 14.89; Si5 5.76 2.70 14.83; Si8 3.85 6.83 14.80; Si10 1.92 8.13 14.89; Si11 5.77 8.14 14.89; Si17 5.77 4.08 12.96; Si20 3.84 5.42 12.95; Si83 4.40 4.99 18.50; Cl84 2.59 5.90 18.31; Cl85 5.24 5.52 20.27; Cl86 4.15 2.98 18.45; H87 5.28 5.41 17.40", "the saddle": "Si2 3.92 1.44 14.89; Si3 7.57 1.46 14.91; Si5 5.73 2.94 15.13; Si8 3.88 6.94 14.62; Si10 1.91 8.17 14.86; Si11 5.83 8.17 14.87; Si17 5.79 4.00 13.04; Si20 3.87 5.35 12.92; Si83 5.17 4.75 17.91; Cl84 3.63 5.67 16.73; Cl85 5.12 5.97 19.56; Cl86 4.50 2.95 18.52; H87 6.51 4.89 17.34", "the path's end": "Si2 3.83 1.31 14.87; Si3 7.70 1.31 14.83; Si5 5.77 2.64 14.98; Si8 3.84 6.89 14.83; Si10 1.90 8.19 14.86; Si11 5.79 8.19 14.86; Si17 5.77 4.08 13.08; Si20 3.84 5.44 12.99; Si83 5.84 2.91 17.33; Cl84 3.85 5.75 16.58; Cl85 6.94 4.43 18.15; Cl86 4.00 2.86 18.24; H87 6.50 1.66 17.77"}, "run_times": ["relaxations with the learned potential PET-MAD and D3(BJ) (82 atoms): 25 s on 8 vCPUs (AMD EPYC).", "r²SCAN+rVV10 relaxation in our DFT code, with the learned potential PET-MAD choosing the steps, 9 runs (82 to 87 atoms): 34 to 214 s each on 16 vCPUs (AMD EPYC).", "r²SCAN+rVV10 single point in our DFT code, with a search for lower electronic states, 13 runs (82 to 87 atoms): 81 to 225 s each on 16 vCPUs (AMD EPYC, AMD EPYC 9755).", "search for the step's paths with the learned potential PET-MAD and D3(BJ) (87 atoms): 1,033 s on 16 vCPUs (AMD EPYC).", "r²SCAN+rVV10 relaxation of a molecule in our DFT code, with the learned potential PET-MAD choosing the steps (5 atoms): 15 s on 8 vCPUs (AMD EPYC).", "r²SCAN+rVV10 single point of a molecule in our DFT code, with a search for lower electronic states (5 atoms): 18 s on 8 vCPUs (AMD EPYC).", "r²SCAN+rVV10 search for saddles and their ends in our DFT code, with the learned potential PET-MAD choosing the steps (87 atoms): 1,450 s on 16 vCPUs (AMD EPYC).", "search for the lowest product with the learned potential PET-MAD and D3(BJ) (87 atoms): 233 s on 16 vCPUs (AMD EPYC).", "rev-vdW-DF2 single point in our DFT code, with a search for lower electronic states, 2 runs (82 to 87 atoms): 79 to 88 s each on 16 vCPUs (AMD EPYC, AMD EPYC 9755).", "RPBE single point in our DFT code, with a search for lower electronic states, 2 runs (82 to 87 atoms): 61 to 82 s each on 16 vCPUs (AMD EPYC, AMD EPYC 9755).", "HSE06-D3(BJ) single point in our DFT code, with a search for lower electronic states (87 atoms): 22 s on one H100.", "ωB97M-V single point in our DFT code, with a search for lower electronic states (87 atoms): 45 s on one H100.", "rev-vdW-DF2 single point of a molecule in our DFT code, with a search for lower electronic states (5 atoms): 12 s on 8 vCPUs (AMD EPYC).", "RPBE single point of a molecule in our DFT code, with a search for lower electronic states (5 atoms): 7 s on 8 vCPUs (AMD EPYC).", "HSE06-D3(BJ) single point of a molecule in our DFT code, with a search for lower electronic states (5 atoms): 16 s on 8 vCPUs (AMD EPYC).", "HSE06-D3(BJ) single point in our DFT code, with a search for lower electronic states (82 atoms): 15 s on one H200.", "rev-vdW-DF2 single points on 3 structures in our DFT code, with a search for lower electronic states (87 atoms): 176 s on 16 vCPUs (AMD EPYC).", "RPBE single points on 3 structures in our DFT code, with a search for lower electronic states (87 atoms): 174 s on 16 vCPUs (AMD EPYC).", "HSE06-D3(BJ) single points on 3 structures in our DFT code, with a search for lower electronic states (87 atoms): 51 s on one H200.", "r²SCAN+rVV10 force constants by finite differences in our DFT code, 4 runs (82 to 87 atoms): 717 to 2,906 s each on 16 vCPUs (AMD EPYC).", "r²SCAN+rVV10 force constants by finite differences in our DFT code (5 atoms): 65 s on 8 vCPUs (AMD EPYC)."]}